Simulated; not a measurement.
{"formula": "Cs4Mg3H10", "space_group": "Cmce", "property": "Seebeck coefficient against doping and temperature", "of": {"carriers": "electrons"}, "method": {"name": "Boltzmann equation at a constant relaxation time, on r²SCAN's bands with spin–orbit coupling", "program": "The DFT code and BoltzTraP2 26.3.1", "known_error": "In our only tests with gaps over 1 eV in r²SCAN, on three oxides and TiCoSb, whose gaps reach 2.2 eV, it fell short of all 14 measured coefficients, typically by a third. Our checks add no k-points between the lines that a note describes, so a value can occasionally be off by several times what they show, above all where many bands cross near an edge, as in a supercell."}, "notes": ["Each mass is that of one parabolic band with as many electrons and the same conductivity or Seebeck coefficient.", "The values without an axis are for grains of all orientations side by side.", "While one sign of carrier conducts, the coefficient depends on how the relaxation time changes with energy, and not on its length. The second set of values has scattering in proportion to the density of states, which in doped crystals missed measurements by more, nearly always falling short, and sometimes had the wrong sign.", "Doping only moves the Fermi level in the static crystal's bands, which is crude at 10²¹ per cm³. Phonon drag and polarons are left out, and whether the crystal can be so doped or so heated isn't calculated.", "The remaining notes are on the crystal's structure and ground state.", "The measured crystal that matches it was made under high pressure, and may be only metastable at normal pressure.", "The gap in r²SCAN is typically 20 to 30% too narrow, by our tests."], "structure": {"cell": {"a": 6.236, "b": 14.729, "c": 13.708}, "sites": [["Cs", "8f", 0, 0.0464, 0.3609], ["Cs", "8f", 0, 0.2459, 0.1056], ["Mg", "4a", 0, 0, 0], ["Mg", "8f", 0, 0.1168, 0.8441], ["H", "8e", 0.25, 0.3918, 0.25], ["H", "8f", 0, 0.0235, 0.1416], ["H", "8f", 0, 0.2553, 0.3535], ["H", "16g", 0.2056, 0.0945, 0.9603]], "relaxed_in": "r²SCAN", "starting_structure": "a measured one, of the deuterated compound, from the Crystallography Open Database"}, "values": {"net_doping_per_cm3": [1e+18, 1e+19, 1e+20, 1e+21], "seebeck_coefficient_microvolt_per_K": {"300 K": [-485, -290, -120, -44], "600 K": [-588, -391, -206, -78], "900 K": [-654, -456, -265, -106]}, "seebeck_coefficient_with_scattering_by_density_of_states_microvolt_per_K": {"300 K": [-436, -242, -78, -8], "600 K": [-520, -323, -136, -8], "900 K": [-574, -376, -183, -28]}, "seebeck_coefficient_by_axis_microvolt_per_K": {"a": {"300 K": [-485, -290, -120, -45], "600 K": [-591, -394, -210, -73], "900 K": [-654, -457, -265, -98]}, "b": {"300 K": [-486, -291, -122, -50], "600 K": [-592, -396, -211, -89], "900 K": [-662, -464, -274, -118]}, "c": {"300 K": [-485, -290, -118, -38], "600 K": [-582, -384, -198, -73], "900 K": [-646, -448, -257, -105]}}, "conductivity_over_relaxation_time_1e18_per_ohm_m_s": {"300 K": [0.047, 0.46, 4.5, 32], "600 K": [0.042, 0.42, 4.0, 29], "900 K": [0.036, 0.36, 3.4, 26]}, "conductivity_over_relaxation_time_by_axis_1e18_per_ohm_m_s": {"a": {"300 K": [0.049, 0.49, 4.7, 39], "600 K": [0.045, 0.45, 4.4, 33], "900 K": [0.039, 0.39, 3.8, 28]}, "b": {"300 K": [0.039, 0.38, 3.7, 28], "600 K": [0.036, 0.36, 3.5, 27], "900 K": [0.031, 0.31, 3.0, 24]}, "c": {"300 K": [0.052, 0.51, 4.9, 30], "600 K": [0.046, 0.46, 4.3, 28], "900 K": [0.038, 0.37, 3.6, 25]}}, "fermi_level_above_the_conduction_band_bottom_eV": {"300 K": [-0.08, -0.02, 0.07, 0.27], "600 K": [-0.22, -0.1, 0.04, 0.26], "900 K": [-0.39, -0.21, -0.02, 0.23]}, "conductivity_mass_in_electron_masses": {"300 K": [0.61, 0.61, 0.63, 0.88], "600 K": [0.67, 0.67, 0.7, 0.96], "900 K": [0.78, 0.79, 0.82, 1.1]}, "seebeck_mass_in_electron_masses": {"300 K": [0.94, 0.94, 0.97, 1.5], "600 K": [1.0, 1.0, 1.1, 1.3], "900 K": [1.2, 1.2, 1.2, 1.3]}, "highest_power_factor_over_relaxation_time_1e10_W_per_m_K2_s": {"300 K": 7.0, "600 K": 21, "900 K": 33}, "doping_at_that_power_factor_per_cm3": {"300 K": 6e+20, "600 K": 4e+20, "900 K": 5e+20}, "seebeck_coefficient_at_that_power_factor_microvolt_per_K": {"300 K": -56, "600 K": -118, "900 K": -154}, "with_a_coefficient_of_at_least_100_microvolt_per_K": {"highest_power_factor_over_relaxation_time_1e10_W_per_m_K2_s": {"300 K": 6.4}, "doping_at_that_power_factor_per_cm3": {"300 K": 1e+20}, "seebeck_coefficient_at_that_power_factor_microvolt_per_K": {"300 K": -122}}, "gap_of_these_bands_eV": 3.76}, "ground_state": {"method": "r²SCAN", "program": "dft", "energy_above_hull_meV_per_atom": 0, "magnetic_order": "none"}, "notes_on_the_results": {"notes": ["The bands have a gap of 3.76 eV, against a gap of 3.76 eV without spin–orbit coupling.", "The sums count the calculated bands' states within 1.2 eV of the band edges, with BoltzTraP2's limit on the Fermi function's argument (fd._FD_XMAX) set to 60. For the second set, our script finds the mean squared velocity at each energy in bins of 0.005 meV, on up to eight randomly shifted k-meshes.", "BoltzTraP2 interpolated the bands from 594 k-points that symmetry leaves distinct, and misses further points near the edges by about 1 meV. The crystal's lattice planes lie up to 13.7 Å apart, so each k-point near a band edge was put on a line of 16 across the zone, at right angles to those planes. As a check, the sums were repeated with lines of half as many, and with a Fourier series that is smoother from one line to the next, each time with other random shifts. That changes the given tables of Seebeck coefficients and conductivities by 3% or less, with a coefficient's size taken as at least 86 μV/K and at most 500.", "The highest power factor is sought among the dopings of 10¹⁷ to 10²¹ per cm³ that give the coefficient the carriers' own sign, and leave the Fermi level within 0.5 eV of the gap. At 300 K its coefficient is under 100 μV/K in size, so the carriers' own conduction of heat would leave a poor thermoelectric."]}, "run_times": {"this_property": ["r²SCAN+SOC single point with band energies, 3 runs (34 atoms, 16 k-points): from 26 s (bands at 23 k-points) to 93 s (bands at 119 k-points) on 16 vCPUs (AMD EPYC), summing to 2.6 min.", "r²SCAN+SOC single point with band energies, 2 runs (34 atoms, 16 k-points): 3.5 min (bands at 227 k-points) and 4.2 min (bands at 226 k-points) on 16 vCPUs (Intel Xeon).", "BoltzTraP2, band interpolation and Boltzmann transport, 3 runs (34 atoms, 18 bands): from 14 s (320 irreducible k-points) to 16 s (594 irreducible k-points) on 4 vCPUs (AMD EPYC), summing to 45 s.", "Together these used 2.8 vCPU-hours."]}}